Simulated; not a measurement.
{"formula": "ZnCN2", "space_group": "I-42d", "property": "point defect", "of": {"defect": "Al on Zn's site"}, "method": {"name": "r²SCAN supercell at one k-point, searched from several starting structures in PBEsol, corrected for its size, and set against HSE06's band edges, with the energies of the states that are stable or nearly so from a larger supercell of 160 atoms", "program": "VASP 6.6.1, with our DFT code for the band edges and the permittivity, and pydefect 0.10.1 for the correction", "known_error": "Twenty donors' levels were 0.15 eV from measured ones on average, but the seven deeper than 0.1 eV were 0.4 off and the worst 1.4; formation energies were 0.5 eV off for Schottky and Frenkel pairs, nearly all in halides, and a like calculation of neutral oxygen vacancies was 0.8 eV off; those tests had no larger supercell."}, "notes": ["Charges from +1 to −3 were calculated, in a supercell of 64 atoms whose images lie 10.3 Å apart. There, at one mean-value k-point, away from Γ, VASP relaxed 20 defect structures with PBEsol, and then, with r²SCAN, the best at each charge that the defect held. A relaxation stops, often at its first step in the second functional, once it is predicted to gain under 4 meV more in the first or 8 meV in the second, and that gain is counted. One that runs out of steps may have up to 50 meV left. The size correction (after Kumagai and Oba) uses a static permittivity of 5.7 to 8.7 by axis.", "The remaining notes are on the crystal's structure and ground state.", "The gap in r²SCAN is typically 20 to 30% too narrow, by our tests."], "caution": "Some of these results are doubtful; see the notes after them.", "structure": {"cell": {"a": 8.786, "c": 5.411}, "sites": [["Zn", "8d", 0.0464, 0.25, 0.125], ["C", "8d", 0.5685, 0.25, 0.125], ["N", "16e", 0.0723, 0.6912, 0.4202]], "relaxed_in": "r²SCAN", "starting_structure": "a measured one from the Crystallography Open Database"}, "values": {"host_band_gap_eV": 4.9, "stable_charges": [1, 0, -1, -3], "further_charges_may_be_stable": true, "transition_levels": [{"charges": "+1/0", "above_valence_band_eV": 3.54, "below_conduction_band_eV": 1.36, "kind": "electron localised at the defect"}, {"charges": "0/-1", "above_valence_band_eV": null, "below_conduction_band_eV": null}, {"charges": "-1/-3", "above_valence_band_eV": 4.85, "below_conduction_band_eV": 0.05}], "formation_energy_with_fermi_level_at_valence_band_top_eV": {"+1": -1.28, "0": 2.26, "-1": 6.03, "-2": 10.96, "-3": 15.73}, "formation_energy_with_fermi_level_in_mid_gap_eV": 1.17, "growth_for_these_energies": {"chemical_potentials_from_elements_at_0_K_eV": {"Al": -2.96, "Zn": 0.0}, "in_equilibrium_with": ["elemental C", "elemental Zn", "solid AlN from the Materials Project"]}, "unpaired_electrons": {"+1": 0, "0": 1, "-1": 0, "-3": 0}, "capture_of_a_carrier": {"charge_before": 0, "captures": "hole", "zero_phonon_line_eV": 3.54, "relaxation_energy_eV": 1.98, "mean_phonon_energy_meV": 91, "huang_rhys_factor": 21.7, "classical_barrier_to_nonradiative_capture_eV": 0.31, "emission_peak_if_radiative_eV": 1.56, "emission_width_at_300_K_eV": 1.03}}, "ground_state": {"method": "r²SCAN", "program": "our DFT code", "energy_above_hull_meV_per_atom": 0, "magnetic_order": "none"}, "notes_on_the_results": {"notes": ["Aligned by the mean electrostatic potential, HSE06's valence-band top lies 0.58 eV below r²SCAN's, and its conduction-band bottom 0.44 eV above r²SCAN's, whose gap is 3.89 eV with the supercell's settings. Unless it is said below, a deep level stays put while those edges move, so its depth changes by that edge's shift.", "With r²SCAN, VASP also relaxed the states that are stable or nearly so in a larger supercell, of 160 atoms whose images lie 13.6 Å apart, and corrected them likewise. That changed their energies by 0.00 eV at +1, −0.01 eV at 0 with the electron trapped, +0.02 eV at −1, +0.19 eV at −2 and +0.60 eV at −3. The results include those changes, while the structures, the relaxation that follows a capture and any other state's energy are the first cell's. Counting from the valence-band top, the first cell alone gave (+1/0) at 3.55 eV; (0/−1) unsettled at 3.73 eV; (−1/−3) at 4.56 eV. A still larger cell might move (−1/−3) by up to as much again, either way.", "At the level (+1/0) the electron is localised on and around one C (one with 2 N neighbours). Its energy is taken from the orbital that it fills, in the distorted cell with that orbital empty, since r²SCAN would spread it out, and moves with the conduction-band bottom from r²SCAN to HSE06. The level (0/−1) isn't settled, since if the localised electron comes out too deep, it comes out too near the conduction band. The crossing (+1/−1) doesn't depend on that, and lies 3.65 eV above the valence-band top. The level (−1/−3) takes more than one electron at once, but there the charge −2 lies 0.09 eV higher, so near that a negative U isn't shown.", "At a charge of +1, it has 4 N at 1.84 to 1.87 Å, where Zn had 4 N at 1.98 to 2.03 Å. At a charge of −1, it has 4 N at 1.82 to 1.92 Å, where Zn had 4 N at 1.98 to 2.03 Å, and 2 C atoms have moved 0.9 to 1.0 Å off their sites. At a charge of −3, it has 4 N at 1.80 to 1.94 Å, where Zn had 4 N at 1.98 to 2.03 Å, and lies 0.4 Å off the site, and one Zn atom has moved 1.4 Å off its site. At a charge of 0 the defect has the localised electron. 33% of its orbital is on one C, with 45% in all on two N and 8% on one Zn nearby. The C's 2 bonds to N, of 1.23 Å, lengthen by 0.07 Å. The angle between those two bonds closes from 176° to 136°.", "By these energies the crystal can't form from N₂ at 1000 K and 1 bar (−1.03 eV for N), so the growth that needs the least of that gas is taken, whether or not it is the best.", "At a charge of 0 the defect can capture a hole from the valence-band top, which frees 3.54 eV. The atoms then move, by 2.9 amu^½ Å in mass-weighted distance, and give 1.98 eV to phonons, so the emission peaks at 1.56 eV. Of that relaxation, 0.29 eV is the correction for the cell's size, mostly for the ions' polarisation beyond it. The motion and its forces are only those within the cell. By the forces that set off that motion, the phonons' mean energy is 91 meV, and so the Huang–Rhys factor is 22. That makes the band 1.00 eV wide at half its height in the cold, and 1.03 eV at 300 K. The two states' parabolas cross 0.31 eV up, which is the classical barrier to capture without light. Any error in HSE06's gap passes into these energies. Stiff modes rule the phonons' mean energy, so the Huang–Rhys factor is a lower bound. In our tests in GaN, this method's emission peaks were 0.15 to 0.9 eV too low.", "That near the conduction-band bottom, and at so high a charge, (−1/−3) may not lie in the gap at all, given the error of the correction for the cell's size.", "By this method an electron also traps itself in the perfect crystal, by 0.37 eV, so no more than the rest of its depth binds it to the defect.", "These numbers aren't settled, and are only for information. Counted from the valence-band top, the runs put the level (0/−1) at 3.76 eV.", "With the Fermi level less than 1.28 eV above the valence-band top its energy is below zero, so it would form until it had pushed the Fermi level back.", "The level (−1/−3) lies inside r²SCAN's own conduction band, and would leave the gap if it moved with that edge to HSE06's. By this method, the last electron at a charge of −3 is bound hardly more deeply, if at all, than one that traps itself in the perfect crystal, which gains 0.37 eV with its self-interaction avoided. So it may belong or pass to the host, and that charge may not be stable. The charge 0 is stable by only 0.11 eV, which is within this method's error, so it may not be stable at all. This Al has its usual valence at a charge of +1, so at −3 the last electrons may be trapped on the host's atoms beside it. Only the nearest neighbours are listed, so longer bonds may be left out. HSE06 often makes so wide a gap too narrow, by a few tenths of an eV or, in the widest, by over 2 eV, so levels may lie further from one edge or both than is given, and one just inside the true gap may be missed. The edges' error also passes into the formation energies of charged states, and of those with a shallow or localised carrier.", "The remaining notes are on the crystal's structure and ground state.", "Learned potentials relaxed some other structures of this formula and put them higher, and DFT didn't calculate them, so one may still be lower."]}, "run_times": {"this_property": ["Our DFT code, r²SCAN single point (16 atoms, 45 k-points): 4 s on 4 vCPUs (AMD EPYC).", "Our DFT code, HSE06 single point with band energies (16 atoms, 45 k-points, bands at 4 k-points): 52 s on 16 vCPUs (AMD EPYC).", "Our DFT code, r²SCAN single point with band energies (16 atoms, 6×6×6 k-mesh, bands at 4 k-points): 13 s on 4 vCPUs (AMD EPYC).", "Our DFT code, r²SCAN DFPT Γ-point phonons, permittivity and Born charges with their ground state (16 atoms, 45 k-points, further k-points of its own for the field's response): 22 s on 16 vCPUs (AMD EPYC).", "pydefect, finite-size charge corrections, 32 runs: 2 to 5 s each on 4 vCPUs, summing to 85 s.", "Its runs, timed or not, include those on the perfect crystal, and any on an element, but not those behind its hull of competing phases."]}}